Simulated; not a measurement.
{"material": "Fm-3m VN(100) on Pm-3m YPd₃(100)", "family": "joints between two conductors", "design": {"substrate": "YPd3", "film": "VN", "fit": 1}, "method": "One abrupt interface between two stoichiometric slabs in vacuum, at 0 K, with the film strained to the substrate. Indices are on the axes of each space group's standard setting. Each crystal was relaxed beforehand in r²SCAN+rVV10 in VASP. The learned potential PET-MAD ranked its faces and endings, and with D3 chose the arrangement, and but for magnetic metals and some other magnets set the film's thinning and inner displacements and each slab's far face, which DFT holds as they are. r²SCAN+rVV10 in our DFT code (PAW, 480 eV, dipole correction) relaxed up to 6 Å on each side of the interface, and the same atoms of each slab alone, for up to three pairs of endings. The values are those of the pair with the highest work of separation less the cost of its two cuts, which is the potential's less what the bare slabs gain in DFT.", "check_against_measurements": {"summary": "The works were compared with published values for 30 pairs. The 6 pairs of solid elements, whose values rest on estimated surface energies, were 0.27 J/m² off (root mean square), but the 24 of a metal on a carbide, nitride or boride, mostly measured as liquid drops and then raised by 28% (the median by which the solid metals' calculated surface energies exceed their liquids' measured surface tensions), were 1.3 J/m² too high on average, and their differences hardly beat predicting none (1.15 against 1.26 J/m²). The work functions of 41 faces, nearly all of elements, were 0.31 eV off, and 0.11 eV too low on average. Works between other compounds, and the distance, are unchecked. About a fifth of the library was added after this comparison: most of its magnets, ordered alloys and semimetals, every crystal of over 24 atoms, and those with Pr, Nd or a noble gas.", "properties": {"work of separation": {"bar": "missed, with an error in a change of 1.18 J/m², against a bar of 0.45 and 1.44 for predicting no change", "least_change_taken_as_resolved": "1.45 J/m²"}, "contact potential": {"bar": "missed, with an error in a change of 0.41 eV, against a bar of 0.30 and 0.82 for predicting no change", "least_change_taken_as_resolved": "0.45 eV"}}}, "warnings": ["VN is taken to have no magnetic order, and so has no spin here, whether or not r²SCAN would give it a moment.", "Nothing tests how far the two crystals would react in time, or whether this interface could be grown. Other faces, endings or oxygen contents can give very different values."], "substrate": {"formula": "YPd3", "space_group": "Pm-3m", "lattice_lengths_A": [4.083, 4.083, 4.083], "face": "(100)", "cells_in_the_ending": 1, "outer_planes_before_relaxing": "Pd₂, YPd at 2.0 Å", "on_the_relaxed_bare_face": "each element's outermost atom lies at a depth of 0.0 Å for Pd and 1.9 Å for Y", "bare_work_function_eV": 4.83}, "film": {"formula": "VN", "space_group": "Fm-3m", "lattice_lengths_A": [4.099, 4.099, 4.099], "face": "(100)", "cells_in_the_ending": 1, "outer_planes_before_relaxing": "VN, VN at 2.0 Å", "on_the_relaxed_bare_face": "each element's outermost atom lies at a depth of 0.0 Å for N and 0.3 Å for V", "note": "The lattice lengths are the unstrained crystal's, and the bare levels the strained film's.", "bare_work_function_eV": 3.85}, "fit": "2 cells of VN(100) on 1 of YPd₃(100), with [010] along [010], in 16.7 Å² and 36 atoms; the film is strained by −0.4% and −0.4% in the plane and +0.4% along its normal", "values": {"work_of_separation_J_per_m2": 2.45, "shortest_distance_across_A": 2.12, "contact_potential_eV": -0.98}, "standard_errors": {"work_of_separation_J_per_m2": 0.04, "contact_potential_eV": 0.58, "shortest_distance_across_A": 0.01}, "definitions": {"work_of_separation_J_per_m2": "The energy to part the interface into two relaxed slabs, with the film still strained.", "shortest_distance_across_A": "The shortest distance between an atom of the substrate and one of the film.", "contact_potential_eV": "The film's work function less the substrate's, on the bare faces that join.", "standard_errors": "Rough allowances for tied endings, a field in a slab, charge in r²SCAN's bands or a semimetal's gap on the k-mesh. They aren't statistical, and leave out the method's own error."}, "search": ["the learned potential PET-MAD, with D3's dispersion, relaxed 32 placings of 2 pairs of endings, and has a work of separation of 2.59 J/m² for this one", "YPd₃ ends, before relaxing and in one cell of its face, in Pd₂, YPd at 2.0 Å", "VN ends, before relaxing and in one cell of its face, in VN, VN at 2.0 Å"], "other_endings": ["in the same DFT with YPd₃ ending in YPd, Pd₂ at 2.0 Å, which ranks 0.03 J/m² behind: contact potential +0.19 eV and work of separation 2.38 J/m², with a bare work function of 3.66 eV for YPd₃ and N–Pd nearest across (its joined cell's furthest atom, of V, moved 0.19 Å)", "another pair of endings ties with the first, in this ranking or in the potential's alone, so its values could have come first"], "bonding": "shortest distance across 2.12 Å (N–Pd, the film's atom first); contacts within 1.17 times their covalent radii and 0.7 Å of both atoms' shortest: N–Pd 12.0 per nm² at 2.12 Å", "structure": {"cell_A": [[4.083, 0.0, 0.0], [0.0, 4.083, 0.0], [0.0, 0.0, 35.84]], "symbols": "Y Pd Pd Pd Y Pd Pd Pd Y Pd Pd Pd V N V N V N V N V N V N V N V N V N V N V N V N", "substrate_atoms": 12, "positions_from_the_learned_potential_A": [[0.0, 0.0, 6.53], [2.04, 2.04, 6.77], [4.08, 2.04, 8.61], [2.04, 0.0, 8.61], [4.08, 4.08, 10.68], [2.04, 2.04, 10.68], [0.0, 2.04, 12.7], [2.04, 4.08, 12.7], [0.0, 4.08, 14.75], [2.05, 2.04, 14.71], [0.01, 2.04, 16.75], [2.04, 4.08, 16.75], [4.07, 1.86, 29.06], [2.03, 1.86, 29.31], [4.08, 3.89, 27.26], [4.08, 1.85, 27.14], [4.07, 1.86, 25.1], [4.07, 3.9, 25.1], [0.13, 4.04, 23.17], [4.03, 1.99, 23.04], [3.99, 1.93, 20.94], [0.07, 4.0, 21.05], [4.04, 0.02, 19.09], [0.03, 2.03, 18.91], [2.03, 3.9, 29.06], [4.08, 3.9, 29.31], [2.04, 1.85, 27.26], [2.04, 3.89, 27.14], [2.03, 3.9, 25.1], [2.03, 1.86, 25.1], [1.94, 2.07, 23.17], [2.12, 4.07, 23.04], [2.15, 4.07, 20.94], [2.0, 2.01, 21.03], [2.1, 1.99, 19.04], [2.04, 4.05, 18.91]], "relaxed_positions_A": [[0.0, 0.0, 6.53], [2.04, 2.04, 6.77], [4.08, 2.04, 8.61], [2.04, 0.0, 8.61], [4.08, 4.08, 10.68], [2.04, 2.04, 10.68], [-0.0, 2.04, 12.7], [2.04, 4.08, 12.7], [-0.0, 4.08, 14.71], [2.04, 2.04, 14.72], [-0.0, 2.04, 16.77], [2.04, 4.09, 16.77], [4.06, 2.07, 28.99], [2.02, 2.07, 29.25], [4.06, 4.11, 27.19], [4.06, 2.07, 27.08], [4.06, 2.07, 25.04], [4.06, 4.11, 25.04], [0.09, 3.99, 23.09], [4.01, 1.99, 23.01], [4.11, 2.1, 20.99], [-0.04, 4.12, 20.98], [4.08, 0.02, 19.04], [-0.01, 2.06, 18.89], [2.01, 4.11, 28.99], [4.06, 4.11, 29.25], [2.02, 2.07, 27.19], [2.02, 4.11, 27.08], [2.02, 4.11, 25.04], [2.02, 2.07, 25.04], [1.94, 2.15, 23.03], [2.09, 4.15, 23.01], [1.98, 4.06, 20.98], [2.05, 2.04, 20.93], [2.03, 2.04, 18.96], [2.03, 4.09, 18.89]], "largest_force_eV_per_A": 0.079}, "run_times": ["structure search with the learned potential PET-MAD and D3 (36 atoms): 98 s on 16 vCPUs (Intel Xeon).", "r²SCAN+rVV10 relaxation of a slab in our DFT code, 6 runs (12 to 36 atoms): 19 to 209 s each on 16 vCPUs (AMD EPYC).", "r²SCAN+rVV10 single point of a slab in our DFT code, 5 runs (12 to 36 atoms): 12 to 65 s each on 16 vCPUs (AMD EPYC)."]}